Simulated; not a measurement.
{"series": "XPS lines: OH on the dangling bonds in a stack of HfO₂/SiO₂ on Si₀.₇₅Ge₀.₂₅(001)", "what_changes": "the site. The atom with the hole differs too, as each member says", "about": "These values are gathered from the members' own records, and the series may have further members that aren't given here. A pair of members is compared in the methods that have both. The methods disagree on it if two put it in opposite orders, each by more than any stated margin, and it's otherwise too close to tell if one is within that margin. Signs are counted likewise. A percentage is null where the mean size is within the margin. Agreement between methods doesn't show that they're right.", "quantities": [{"quantity": "the change that the defect makes in an atom's O 1s binding energy, in eV, with the defect in charge 0", "methods_and_checks": ["XPS binding energies by ΔSCF in VASP 6.6.1, with plane waves to 420 eV and PAW potentials, in the screened hybrid HSE06, the meta-GGA r²SCAN and the GGA PBEsol, each self-consistent. A binding energy is the total energy with one core electron taken from one atom, less the ground state's, with the atoms held. The valence electrons relax about the hole. The hole is spherical and has no spin, and the other core electrons are frozen, so there are no multiplets, spin–orbit splittings, satellites or widths. The structures were relaxed beforehand in our DFT code's HSE06. The runs have the one k-point (¼, ¼, ¼). The electron leaves the cell, and the hole's periodic images are removed by this study's own solution of Komsa and Pasquarello's model, with the layers' calculated optical permittivities. That leaves a lone hole at its nearest interface, with the thick layer on each side going on for ever, and with any layer of under 8.5 Å between them as it is. No layer has free carriers. The defect has the lowest form that a search found near its site, from starts that were built by rule or proposed by learned potentials. It's named as it was built, and its bonds show what it became. Only a few of the added and near atoms have a hole. Most near ones were picked for a bond to an added atom or for the largest change of their potential in our DFT code, so they aren't typical. Each charge has the spin that a search for lower electronic states found in our DFT code, and keeps it with the hole. Of the charges that stayed at the defect, those given are up to three that HSE06 has lowest as the Fermi level crosses the gap of Si₀.₇₅Ge₀.₂₅, with the one at its top, and the neutral one of a bare O vacancy. None under −4 was tried, and those over +4 only for some impurities and added protons. The defect's own images are removed by that model too, with static permittivities, and its cell is lined up with the clean stack at the far atoms. Each binding energy is calculated as a difference from the same line in a gas, and put on an absolute scale by the measured O 1s at 539.9 eV in H₂O (as given in Huang, J. Chem. Theory Comput., 20, 7990, 2024). A shift uses no measured value. The valence edge of Si₀.₇₅Ge₀.₂₅ is its bulk's, at the layer's middle in the clean stack, in each functional's own bands, and a crystal's includes spin–orbit coupling. Its distance from this cell's last filled level is our DFT code's, with r²SCAN's for PBEsol. A measurement from the Fermi level is higher by that level's height over the edge. Against measurements, this study's HSE06 values (r²SCAN's at metals) were off on average by 0.32 eV (28.4%) in 55 shifts of atoms at interfaces or defects (with the right sign in 50 of the 51 of 0.3 eV or more), 0.33 eV (12.1%) in 16 shifts between layers (with the right sign in 16 of the 16 of 0.3 eV or more) and 0.42 eV (42% of a typical shift of 1 eV) in 38 lines counted from another element's or from a metal's Fermi level. Our marks are 25% with nine right signs in ten for each of the first two groups, and 0.5 eV for the third. By those, the first misses. Without GeO₂'s values, whose miss led us to change Ge's PAW file, the first group was 0.29 eV (26.6%) off, and the first misses. 49 more measured values have no calculated one. A measured peak's assignment to a bonding is itself often inferred, and some were measured on another shell, as Ga's and Ge's 3d. Of the shifts in the first two groups, O's 12 were 0.50 eV (32.1%) off. As a test of the frozen core, HSE06's shifts between gas molecules were set against all-electron ΔSCF in PySCF: O 1s was, on average over 15 shifts, 0.02 eV (1%) off. Each value is one atom's, in one small model, and atoms of one bonding differ by a few tenths of an eV in a glass. The core is frozen but for the hole."], "members": [{"member": "a dangling bond on Si, backed by one Ge, one O and one Si, with OH (built at H102), 0.2 Å into the amorphous SiO₂ from interface 1: O272, 2.7 Å from the defect's centre, with bonds to two Si", "HSE06": 0.21, "r²SCAN": 0.21, "PBEsol": 0.2}, {"member": "a dangling bond on Si, backed by two Ge and one O, with OH (built at H114), 0.4 Å into the amorphous SiO₂ from interface 4: O115, 3.0 Å from the defect's centre, with bonds to two Si", "HSE06": 0.23, "r²SCAN": 0.23, "PBEsol": 0.23}, {"member": "a dangling bond on Si, backed by two Ge and one Si, with OH (built at H116), 0.3 Å into the amorphous SiO₂ from interface 4: O276, 3.0 Å from the defect's centre, with bonds to two Si", "HSE06": -0.17, "r²SCAN": -0.16, "PBEsol": -0.17}], "agreement": {"margin": 0.1, "all methods": {"on_each_member's_sign": {"agree": 3, "disagree": 0}, "on_each_pair's_order": {"agree": 2, "disagree": 0, "too_close_to_tell": 1}}, "r²SCAN against HSE06": {"on_each_member's_sign": {"agree": 3, "disagree": 0}, "on_each_pair's_order": {"agree": 2, "disagree": 0, "too_close_to_tell": 1}, "mean_difference": 0.00333, "mean_absolute_difference_as_percent_of_the_mean_size": 1.6, "mean_absolute_difference_in_changes_between_members_as_percent_of_their_mean_size": 2.5}, "PBEsol against HSE06": {"on_each_member's_sign": {"agree": 3, "disagree": 0}, "on_each_pair's_order": {"agree": 2, "disagree": 0, "too_close_to_tell": 1}, "mean_difference": -0.00333, "mean_absolute_difference_as_percent_of_the_mean_size": 1.6, "mean_absolute_difference_in_changes_between_members_as_percent_of_their_mean_size": 2.5}}}, {"quantity": "the added atom's O 1s binding energy from the valence edge of Si₀.₇₅Ge₀.₂₅, in eV, with the defect in charge 0", "methods_and_checks": ["XPS binding energies by ΔSCF in VASP 6.6.1, with plane waves to 420 eV and PAW potentials, in the screened hybrid HSE06, the meta-GGA r²SCAN and the GGA PBEsol, each self-consistent. A binding energy is the total energy with one core electron taken from one atom, less the ground state's, with the atoms held. The valence electrons relax about the hole. The hole is spherical and has no spin, and the other core electrons are frozen, so there are no multiplets, spin–orbit splittings, satellites or widths. The structures were relaxed beforehand in our DFT code's HSE06. The runs have the one k-point (¼, ¼, ¼). The electron leaves the cell, and the hole's periodic images are removed by this study's own solution of Komsa and Pasquarello's model, with the layers' calculated optical permittivities. That leaves a lone hole at its nearest interface, with the thick layer on each side going on for ever, and with any layer of under 8.5 Å between them as it is. No layer has free carriers. The defect has the lowest form that a search found near its site, from starts that were built by rule or proposed by learned potentials. It's named as it was built, and its bonds show what it became. Only a few of the added and near atoms have a hole. Most near ones were picked for a bond to an added atom or for the largest change of their potential in our DFT code, so they aren't typical. Each charge has the spin that a search for lower electronic states found in our DFT code, and keeps it with the hole. Of the charges that stayed at the defect, those given are up to three that HSE06 has lowest as the Fermi level crosses the gap of Si₀.₇₅Ge₀.₂₅, with the one at its top, and the neutral one of a bare O vacancy. None under −4 was tried, and those over +4 only for some impurities and added protons. The defect's own images are removed by that model too, with static permittivities, and its cell is lined up with the clean stack at the far atoms. Each binding energy is calculated as a difference from the same line in a gas, and put on an absolute scale by the measured O 1s at 539.9 eV in H₂O (as given in Huang, J. Chem. Theory Comput., 20, 7990, 2024). A shift uses no measured value. The valence edge of Si₀.₇₅Ge₀.₂₅ is its bulk's, at the layer's middle in the clean stack, in each functional's own bands, and a crystal's includes spin–orbit coupling. Its distance from this cell's last filled level is our DFT code's, with r²SCAN's for PBEsol. A measurement from the Fermi level is higher by that level's height over the edge. Against measurements, this study's HSE06 values (r²SCAN's at metals) were off on average by 0.32 eV (28.4%) in 55 shifts of atoms at interfaces or defects (with the right sign in 50 of the 51 of 0.3 eV or more), 0.33 eV (12.1%) in 16 shifts between layers (with the right sign in 16 of the 16 of 0.3 eV or more) and 0.42 eV (42% of a typical shift of 1 eV) in 38 lines counted from another element's or from a metal's Fermi level. Our marks are 25% with nine right signs in ten for each of the first two groups, and 0.5 eV for the third. By those, the first misses. Without GeO₂'s values, whose miss led us to change Ge's PAW file, the first group was 0.29 eV (26.6%) off, and the first misses. 49 more measured values have no calculated one. A measured peak's assignment to a bonding is itself often inferred, and some were measured on another shell, as Ga's and Ge's 3d. Of the shifts in the first two groups, O's 12 were 0.50 eV (32.1%) off. As a test of the frozen core, HSE06's shifts between gas molecules were set against all-electron ΔSCF in PySCF: O 1s was, on average over 15 shifts, 0.02 eV (1%) off. Each value is one atom's, in one small model, and atoms of one bonding differ by a few tenths of an eV in a glass. The core is frozen but for the hole."], "members": [{"member": "a dangling bond on Si, backed by one Ge, one O and one Si, with OH (built at H102), 0.2 Å into the amorphous SiO₂ from interface 1: O290, added, with bonds to one H and one Si", "HSE06": 531.69, "r²SCAN": 532.01, "PBEsol": 532.09}, {"member": "a dangling bond on Si, backed by two Ge and one O, with OH (built at H114), 0.4 Å into the amorphous SiO₂ from interface 4: O290, added, with bonds to one H and one Si", "HSE06": 531.81, "r²SCAN": 532.11, "PBEsol": 532.18}, {"member": "a dangling bond on Si, backed by two Ge and one Si, with OH (built at H116), 0.3 Å into the amorphous SiO₂ from interface 4: O290, added, with bonds to one H and one Si", "HSE06": 532.01, "r²SCAN": 532.3, "PBEsol": 532.39}], "agreement": {"margin": 0.1, "all methods": {"on_each_member's_sign": {"agree": 3, "disagree": 0}, "on_each_pair's_order": {"agree": 2, "disagree": 0, "too_close_to_tell": 1}}, "r²SCAN against HSE06": {"on_each_member's_sign": {"agree": 3, "disagree": 0}, "on_each_pair's_order": {"agree": 2, "disagree": 0, "too_close_to_tell": 1}, "mean_difference": 0.303, "mean_absolute_difference_as_percent_of_the_mean_size": 0.1, "mean_absolute_difference_in_changes_between_members_as_percent_of_their_mean_size": 9.4}, "PBEsol against HSE06": {"on_each_member's_sign": {"agree": 3, "disagree": 0}, "on_each_pair's_order": {"agree": 2, "disagree": 0, "too_close_to_tell": 1}, "mean_difference": 0.383, "mean_absolute_difference_as_percent_of_the_mean_size": 0.1, "mean_absolute_difference_in_changes_between_members_as_percent_of_their_mean_size": 9.4}}}, {"quantity": "the change that the defect makes in an atom's Si 2p binding energy, in eV, with the defect in charge 0", "methods_and_checks": ["XPS binding energies by ΔSCF in VASP 6.6.1, with plane waves to 420 eV and PAW potentials, in the screened hybrid HSE06, the meta-GGA r²SCAN and the GGA PBEsol, each self-consistent. A binding energy is the total energy with one core electron taken from one atom, less the ground state's, with the atoms held. The valence electrons relax about the hole. The hole is spherical and has no spin, and the other core electrons are frozen, so there are no multiplets, spin–orbit splittings, satellites or widths. The structures were relaxed beforehand in our DFT code's HSE06. The runs have the one k-point (¼, ¼, ¼). The electron leaves the cell, and the hole's periodic images are removed by this study's own solution of Komsa and Pasquarello's model, with the layers' calculated optical permittivities. That leaves a lone hole at its nearest interface, with the thick layer on each side going on for ever, and with any layer of under 8.5 Å between them as it is. No layer has free carriers. The defect has the lowest form that a search found near its site, from starts that were built by rule or proposed by learned potentials. It's named as it was built, and its bonds show what it became. Only a few of the added and near atoms have a hole. Most near ones were picked for a bond to an added atom or for the largest change of their potential in our DFT code, so they aren't typical. Each charge has the spin that a search for lower electronic states found in our DFT code, and keeps it with the hole. Of the charges that stayed at the defect, those given are up to three that HSE06 has lowest as the Fermi level crosses the gap of Si₀.₇₅Ge₀.₂₅, with the one at its top, and the neutral one of a bare O vacancy. None under −4 was tried, and those over +4 only for some impurities and added protons. The defect's own images are removed by that model too, with static permittivities, and its cell is lined up with the clean stack at the far atoms. Each binding energy is calculated as a difference from the same line in a gas, and put on an absolute scale by the measured Si 2p at 107.3 eV in SiH₄ (as given in Ozaki, arXiv:1607.05544, 2016). A shift uses no measured value. The valence edge of Si₀.₇₅Ge₀.₂₅ is its bulk's, at the layer's middle in the clean stack, in each functional's own bands, and a crystal's includes spin–orbit coupling. Its distance from this cell's last filled level is our DFT code's, with r²SCAN's for PBEsol. A measurement from the Fermi level is higher by that level's height over the edge. Against measurements, this study's HSE06 values (r²SCAN's at metals) were off on average by 0.32 eV (28.4%) in 55 shifts of atoms at interfaces or defects (with the right sign in 50 of the 51 of 0.3 eV or more), 0.33 eV (12.1%) in 16 shifts between layers (with the right sign in 16 of the 16 of 0.3 eV or more) and 0.42 eV (42% of a typical shift of 1 eV) in 38 lines counted from another element's or from a metal's Fermi level. Our marks are 25% with nine right signs in ten for each of the first two groups, and 0.5 eV for the third. By those, the first misses. Without GeO₂'s values, whose miss led us to change Ge's PAW file, the first group was 0.29 eV (26.6%) off, and the first misses. 49 more measured values have no calculated one. A measured peak's assignment to a bonding is itself often inferred, and some were measured on another shell, as Ga's and Ge's 3d. Of the shifts in the first two groups, Si's 36 were 0.20 eV (10.8%) off. As a test of the frozen core, HSE06's shifts between gas molecules were set against all-electron ΔSCF in PySCF: Si 2p was, on average over 5 shifts, 0.26 eV (12%) too large. Each value is one atom's, in one small model, and atoms of one bonding differ by a few tenths of an eV in a glass. The core is frozen but for the hole."], "members": [{"member": "a dangling bond on Si, backed by one Ge, one O and one Si, with OH (built at H102), 0.2 Å into the amorphous SiO₂ from interface 1: Si91, bonded to the added O, with bonds to two O, one Ge and one Si", "HSE06": 0.5, "r²SCAN": 0.5, "PBEsol": 0.46}, {"member": "a dangling bond on Si, backed by two Ge and one O, with OH (built at H114), 0.4 Å into the amorphous SiO₂ from interface 4: Si4, bonded to the added O, with bonds to two Ge and two O", "HSE06": 0.49, "r²SCAN": 0.49, "PBEsol": 0.45}, {"member": "a dangling bond on Si, backed by two Ge and one Si, with OH (built at H116), 0.3 Å into the amorphous SiO₂ from interface 4: Si6, bonded to the added O, with bonds to two Ge, one O and one Si", "HSE06": 0.79, "r²SCAN": 0.79, "PBEsol": 0.74}], "agreement": {"margin": 0.1, "all methods": {"on_each_member's_sign": {"agree": 3, "disagree": 0}, "on_each_pair's_order": {"agree": 2, "disagree": 0, "too_close_to_tell": 1}}, "r²SCAN against HSE06": {"on_each_member's_sign": {"agree": 3, "disagree": 0}, "on_each_pair's_order": {"agree": 2, "disagree": 0, "too_close_to_tell": 1}, "mean_difference": 0.0, "mean_absolute_difference_as_percent_of_the_mean_size": 0.0, "mean_absolute_difference_in_changes_between_members_as_percent_of_their_mean_size": 0.0}, "PBEsol against HSE06": {"on_each_member's_sign": {"agree": 3, "disagree": 0}, "on_each_pair's_order": {"agree": 2, "disagree": 0, "too_close_to_tell": 1}, "mean_difference": -0.0433, "mean_absolute_difference_as_percent_of_the_mean_size": 7.3, "mean_absolute_difference_in_changes_between_members_as_percent_of_their_mean_size": 3.3}}}]}